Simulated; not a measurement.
{"formula": "Sr2Ca2Bi2O", "space_group": "I4/mmm", "property": "band gap", "method": {"name": "HSE06, without phonons or spin–orbit coupling, but for the values that name the coupling", "program": "dft", "known_error": "In our tests on 56 compounds of Tl, Pb or Bi, HSE06 without spin–orbit coupling missed the measured gap by 0.5 eV on average, and was usually too wide."}, "notes": ["The change that spin–orbit coupling makes to the gap is from HSE06 made self-consistent with it.", "The gap with the coupling is the one to compare with measurement.", "In our tests on 16 gaps under 4 eV, HSE06 with the coupling was 0.2 eV narrower than measured on average, and it can be 1 eV narrower in an ionic crystal.", "Coordinates of k are in the reciprocal axes of the conventional cell."], "structure": {"cell": {"a": 4.817, "c": 17.079}, "sites": [["Sr", "4e", 0, 0, 0.1641], ["Ca", "4c", 0, 0.5, 0], ["Bi", "4e", 0, 0, 0.3653], ["O", "2a", 0, 0, 0]], "relaxed_in": "r²SCAN+rVV10", "starting_structure": "a calculated one, made by putting other elements into a structure from the Materials Project or the Crystallography Open Database and relaxing it with the learned potential PET-OMat"}, "values": {"band_gap_eV": 1.32, "gap_type": "indirect", "valence_top_at": "Γ", "conduction_bottom_at": "zone-boundary point k = (0, 0, 1)", "least_direct_gap_eV": 1.46, "least_direct_gap_at": "zone-boundary point k = (0, 0, 1)", "band_gap_with_spin_orbit_eV": 0.75, "least_direct_gap_with_spin_orbit_eV": 0.89}, "ground_state": {"method": "r²SCAN+rVV10", "program": "dft", "energy_above_hull_meV_per_atom": 0, "band_gap_eV": 1.1, "band_gap_with_spin_orbit_eV": 0.58, "magnetic_order": "none"}, "run_times": {"this_property": ["HSE06 single point (7 atoms, 72 k-points): 12 s on 16 vCPUs (AMD EPYC).", "HSE06 single point with band energies (7 atoms, 25 k-points, bands at 1 k-point): 9 s on 16 vCPUs (AMD EPYC).", "HSE06+SOC single point with band energies (7 atoms, 25 k-points, bands at 1 k-point): 47 s on 16 vCPUs (AMD EPYC).", "Together these used 18 vCPU-minutes."]}}